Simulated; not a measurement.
{"series": "β-Hydride elimination from vinyl in Al(vinyl)Z2, in the gas", "what_changes": "the ligand Z, which stays", "about": "These values are gathered from the members' own records, and the series may have further members that aren't given here. A pair of members is compared in the methods that have both. The methods disagree on it if two put it in opposite orders, each by more than any stated margin, and it's otherwise too close to tell if one is within that margin. Signs are counted likewise. A percentage is null where the mean size is within the margin. Agreement between methods doesn't show that they're right.", "quantities": [{"quantity": "the reaction's enthalpy at 298 K, in kJ/mol", "methods_and_checks": ["Single points, in Gaussian bases, on PBE0-D3(BJ) structures, with shared vibrational and spin–orbit terms. CCSD(T) is in a triple-zeta basis, with MP2's correction to quadruple zeta. A member may never have been made. The check that follows covers only the members that are marked as within it. On 16 measured enthalpies of reductive elimination (of H2, CH4, SiH4 or a halogen, mostly from groups 13 and 14), ωB97M-V is off by a mean of 11 kJ/mol (3.7%), and passes the marks that were set beforehand."], "members": [{"member": "AlH2(vinyl) (Z = H)", "ωB97M-V": 185.1, "PBE0-D3(BJ)": 204.5, "r²SCAN-D4": 197.1, "ωB97M(2)": 180.0, "CCSD(T)": 177.8}, {"member": "AlMe2(vinyl) (Z = Me)", "ωB97M-V": 184.5, "PBE0-D3(BJ)": 203.5, "r²SCAN-D4": 196.0, "ωB97M(2)": 179.5, "CCSD(T)": 178.2}, {"member": "Al(vinyl)3 (Z = vinyl, vinyl)", "ωB97M-V": 181.6, "PBE0-D3(BJ)": 201.1, "r²SCAN-D4": 193.5, "ωB97M(2)": 176.6, "CCSD(T)": 175.9}, {"member": "Al(vinyl)Cl2 (Z = Cl)", "ωB97M-V": 188.5, "PBE0-D3(BJ)": 208.4, "r²SCAN-D4": 200.7, "ωB97M(2)": 183.9, "CCSD(T)": 181.6}], "agreement": {"margin": 4.0, "all methods": {"on_each_member's_sign": {"agree": 4, "disagree": 0}, "on_each_pair's_order": {"agree": 1, "disagree": 0, "too_close_to_tell": 5}}, "PBE0-D3(BJ) against ωB97M-V": {"on_each_member's_sign": {"agree": 4, "disagree": 0}, "on_each_pair's_order": {"agree": 1, "disagree": 0, "too_close_to_tell": 5}, "mean_difference": 19.5, "mean_absolute_difference_as_percent_of_the_mean_size": 10.5, "mean_absolute_difference_in_changes_between_members_as_percent_of_their_mean_size": null}, "r²SCAN-D4 against ωB97M-V": {"on_each_member's_sign": {"agree": 4, "disagree": 0}, "on_each_pair's_order": {"agree": 1, "disagree": 0, "too_close_to_tell": 5}, "mean_difference": 11.9, "mean_absolute_difference_as_percent_of_the_mean_size": 6.4, "mean_absolute_difference_in_changes_between_members_as_percent_of_their_mean_size": null}, "ωB97M(2) against ωB97M-V": {"on_each_member's_sign": {"agree": 4, "disagree": 0}, "on_each_pair's_order": {"agree": 1, "disagree": 0, "too_close_to_tell": 5}, "mean_difference": -4.92, "mean_absolute_difference_as_percent_of_the_mean_size": 2.7, "mean_absolute_difference_in_changes_between_members_as_percent_of_their_mean_size": null}, "CCSD(T) against ωB97M-V": {"on_each_member's_sign": {"agree": 4, "disagree": 0}, "on_each_pair's_order": {"agree": 1, "disagree": 0, "too_close_to_tell": 5}, "mean_difference": -6.55, "mean_absolute_difference_as_percent_of_the_mean_size": 3.5, "mean_absolute_difference_in_changes_between_members_as_percent_of_their_mean_size": null}}}, {"quantity": "the saddle point's enthalpy over the separate reactants at 298 K, in kJ/mol", "methods_and_checks": ["Single points, in Gaussian bases, on PBE0-D3(BJ) structures, with shared vibrational and spin–orbit terms. CCSD(T) is in a triple-zeta basis, with MP2's correction to quadruple zeta. A member may never have been made. The check that follows covers only the members that are marked as within it. A check on 9 measured activation energies (of β-hydride elimination from alkyls of B, Al and Ga, and of the decay of SiH4, Si2H6 and GeH4) missed its marks, as only 5 gave a saddle in PBE0. With ωB97M-V added for such saddles, 9 of the same cases give one, and ωB97M-V is off by a mean of 10 kJ/mol (6.3%), and most on Si2H6, whose saddle lies under its products. Its changes between like molecules are 83% off, and too few are clear for a verdict."], "members": [{"member": "AlH2(vinyl) (Z = H)", "note": "In enthalpy the saddle lies below the separate products, so parting those takes more than this barrier.", "ωB97M-V": 182.5, "PBE0-D3(BJ)": 181.7, "r²SCAN-D4": 169.2, "ωB97M(2)": 186.8, "CCSD(T)": 186.0}, {"member": "AlMe2(vinyl) (Z = Me)", "ωB97M-V": 191.9, "PBE0-D3(BJ)": 191.9, "r²SCAN-D4": 179.9, "ωB97M(2)": 195.0, "CCSD(T)": 194.5}, {"member": "Al(vinyl)3 (Z = vinyl, vinyl)", "ωB97M-V": 197.9, "PBE0-D3(BJ)": 197.1, "r²SCAN-D4": 185.6, "ωB97M(2)": 201.7, "CCSD(T)": 201.0}, {"member": "Al(vinyl)Cl2 (Z = Cl)", "ωB97M-V": 207.9, "PBE0-D3(BJ)": 208.3, "r²SCAN-D4": 197.4, "ωB97M(2)": 212.4, "CCSD(T)": 211.7}], "agreement": {"margin": 4.0, "all methods": {"on_each_member's_sign": {"agree": 4, "disagree": 0}, "on_each_pair's_order": {"agree": 6, "disagree": 0}}, "PBE0-D3(BJ) against ωB97M-V": {"on_each_member's_sign": {"agree": 4, "disagree": 0}, "on_each_pair's_order": {"agree": 6, "disagree": 0}, "mean_difference": -0.3, "mean_absolute_difference_as_percent_of_the_mean_size": 0.3, "mean_absolute_difference_in_changes_between_members_as_percent_of_their_mean_size": 5.4}, "r²SCAN-D4 against ωB97M-V": {"on_each_member's_sign": {"agree": 4, "disagree": 0}, "on_each_pair's_order": {"agree": 6, "disagree": 0}, "mean_difference": -12.0, "mean_absolute_difference_as_percent_of_the_mean_size": 6.2, "mean_absolute_difference_in_changes_between_members_as_percent_of_their_mean_size": 10.6}, "ωB97M(2) against ωB97M-V": {"on_each_member's_sign": {"agree": 4, "disagree": 0}, "on_each_pair's_order": {"agree": 6, "disagree": 0}, "mean_difference": 3.92, "mean_absolute_difference_as_percent_of_the_mean_size": 2.0, "mean_absolute_difference_in_changes_between_members_as_percent_of_their_mean_size": 5.7}, "CCSD(T) against ωB97M-V": {"on_each_member's_sign": {"agree": 4, "disagree": 0}, "on_each_pair's_order": {"agree": 6, "disagree": 0}, "mean_difference": 3.25, "mean_absolute_difference_as_percent_of_the_mean_size": 1.7, "mean_absolute_difference_in_changes_between_members_as_percent_of_their_mean_size": 4.9}}}]}